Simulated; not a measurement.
{"formula": "Pd2CrTe6", "space_group": "C2/m", "property": "electric field gradients and quadrupole couplings", "method": {"name": "r²SCAN+rVV10", "program": "our DFT code", "known_error": "In our tests on 74 crystals, none a known magnet or with a U, 83 quadrupole couplings lay typically 10% from the measured ones, but small ones can be far off, and in four salts with nearly degenerate d orbitals Fe's Mössbauer splittings were mostly 1.6 to 3 times too large."}, "notes": ["The gradients are for atoms at rest. Vzz is the tensor's principal value of largest size. A coupling is the size of eQVzz/h, for the isotope's tabulated quadrupole moment Q (Stone, IAEA, INDC(NDS)-0833, 2021). A site's number counts its element's sites in the structure's order.", "Spin–orbit coupling is left out, which can move the gradients at and beside Te. In our tests it moved some heavy elements' by next to nothing, and Bi's in Bi₂Se₃ by over half.", "The gradient at Pd is what is left of large parts that cancel. In our repeats of gradients over 0.3 × 10²¹ V/m² that passed our other checks, our DFT code's and VASP's sizes differed by over a quarter at 3 of 36 sites of Pd and 12 of 55 of Pt.", "The gradients are those of the magnetic state, whose order, uneven filling of the orbitals or slight distortion can give a site a gradient or an asymmetry that the structure's symmetry forbids. Where it makes a site's atoms differ, the largest is given. An NQR line leaves out the hyperfine field of that order, which would split it.", "The remaining notes are on the crystal's structure and ground state.", "r²SCAN+rVV10 can give a metal moments that are too large, or that the real one lacks, and can choose the wrong order."], "caution": "Some of these results are doubtful; see the notes after them.", "values": {"sites": {"Pd": {"Vzz_1e21_V_per_m2": -1.58, "asymmetry": 0.99, "isotope": "105Pd", "quadrupole_coupling_size_MHz": 25.2, "highest_NQR_line_MHz": 6.68}, "Cr": {"Vzz_1e21_V_per_m2": 0.95, "asymmetry": 0.09, "Vzz_axis": "along a", "isotope": "53Cr", "quadrupole_coupling_size_MHz": 3.44, "highest_NQR_line_MHz": 1.72}, "Te1": {"Vzz_1e21_V_per_m2": -2.43, "asymmetry": 0.85}, "Te2": {"Vzz_1e21_V_per_m2": -32.5, "asymmetry": 0.47}, "Te3": {"Vzz_1e21_V_per_m2": 26.0, "asymmetry": 0.31}}}, "structure": {"cell": {"a": 12.149, "b": 3.981, "c": 12.393, "beta": 126.29}, "sites": [["Pd", "4i", 0.3336, 0, 0.6688], ["Cr", "2a", 0, 0, 0], ["Te", "4i", 0.0965, 0, 0.4241], ["Te", "4i", 0.2445, 0, 0.2435], ["Te", "4i", 0.4212, 0, 0.09]], "relaxed_in": "r²SCAN+rVV10", "starting_structure": "a calculated one from the Alexandria database"}, "ground_state": {"method": "r²SCAN+rVV10", "program": "our DFT code", "energy_above_hull_meV_per_atom": 48, "magnetic_order": "ferromagnetic", "kind_of_order_is_decided_in_this_method": false}, "notes_on_the_results": {"notes": ["By Löwdin's projections, Cr's d orbitals hold 4.89 electrons, and dxy + dx²−y² − (dxz + dyz)/2 − dz² is +0.03, with z along the axis of Vzz. These counts move charge from anions to cations, so they compare only between sites with like neighbours, and to about 0.03 electron. A positive imbalance makes Vzz more positive, but uneven p orbitals, which aren't counted, often outweigh it.", "At Pd, Te1, Te2 and Te3, a coarser mesh of k-points may change the gradient by up to a quarter, or by 0.04 × 10²¹ V/m² where it is small.", "Where the asymmetry is near 1, Vzz's sign and axis say little.", "The remaining notes are on the crystal's structure and ground state.", "The magnetic order is undecided, since an opposed order that is relaxed from the starting structure is too close to parallel spins to rank.", "A state with opposed spins, in a cell of another shape, lies about as low, and the real crystal may be in it.", "Spin–orbit coupling takes the ground state's density of states at the Fermi level from 0.32 to 0.26 per eV per atom."]}, "run_times": {"this_property": ["Our DFT code, r²SCAN+rVV10 single point with electric field gradients, 2 runs (9 atoms, spin-polarised): 1.8 min (972 k-points) and 3.1 min (1,960 k-points) on 16 vCPUs (AMD EPYC).", "Our DFT code, r²SCAN+rVV10 single point (9 atoms, 512 k-points, spin-polarised): 1.8 min on 16 vCPUs (AMD EPYC).", "Together these used 1.8 vCPU-hours."]}}